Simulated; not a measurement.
{"formula": "LaZn2", "space_group": "Fd-3m", "property": "relaxed structure and formation energy", "method": {"name": "r²SCAN", "program": "dft", "known_error": "On alloys and other crystals with few anions or none in our tests, it missed measured formation enthalpies by 0.05 eV per atom and volumes by 1.5% on average. Its competing phases and elements may have used any of our builds. Put on one zero, their energies agreed within 0.13 meV per atom in nine of ten, but about one magnetic run in fifty ended in another state."}, "notes": ["A learned potential took the relaxation's first steps, and DFT finished it. No distortion of lower symmetry was looked for, except any that an order of spins or orbitals brings, so the crystal may be unstable against one.", "The hull is built from a list of measured and predicted phases of these elements, in the same method. Most of those were relaxed by a learned potential and then loosely by DFT, which in a few left the potential's cell as it was.", "The states at the Fermi level are averaged over about 0.1 eV.", "The formation energy is relative to double hcp La and hcp Zn."], "structure": {"origin_choice": 2, "cell": {"a": 7.941}, "sites": [["La", "8a", 0.125, 0.125, 0.125], ["Zn", "16d", 0.5, 0.5, 0.5]], "relaxed_in": "r²SCAN", "before_relaxation": {"source": "a calculated one from the Alexandria database", "space_group": "Fd-3m", "origin_choice": 2, "cell": {"a": 8.003}, "sites": [["La", "8a", 0.125, 0.125, 0.125], ["Zn", "16d", 0.5, 0.5, 0.5]]}}, "values": {"formation_energy_eV_per_atom": -0.354, "energy_above_hull_meV_per_atom": 46, "cohesive_energy_eV_per_atom": 2.65, "band_gap_eV": 0.0, "states_at_fermi_level_per_eV_per_atom": 0.41, "unenhanced_sommerfeld_coefficient_mJ_per_K2_per_mol_of_atoms": 0.97, "density_g_per_cm3": 7.15, "volume_Å3_per_atom": 20.86, "magnetic_order": "none", "dimensions_of_bonding": 3, "is_polar": false, "nearest_neighbours_Å": {"Zn–Zn": 2.81, "La–Zn": 3.29}, "neighbours": {"La": "12 Zn at 3.29 Å and 4 La at 3.44 Å", "Zn": "6 Zn at 2.81 Å and 6 La at 3.29 Å [icosahedron]"}, "lowest_mixture_of_other_formulas": [{"formula": "LaZn4", "space_group": "Cmcm", "share_of_atoms": 0.556, "formation_energy_eV_per_atom": -0.372, "structure_is_from": "the Materials Project"}, {"formula": "LaZn", "space_group": "Pm-3m", "share_of_atoms": 0.444, "formation_energy_eV_per_atom": -0.329, "structure_is_from": "the Materials Project"}], "energy_above_that_mixture_meV_per_atom": -1}, "measured": ["Measured on LaZn2 (Imma): formation enthalpy -101 kJ/mol (give or take 0.061, at 298 K, by solution calorimetry in tin).", "Measured on LaZn2 (Imma): formation enthalpy -101 kJ/mol, or -0.349 eV per atom (give or take 0.061, at 298 K, by solution calorimetry in tin).", "Measured on LaZn2 (Imma): formation enthalpy -101.1 kJ/mol (powder, 298 K, solution calorimetry in liquid tin).", "Measured on LaZn2 (Imma): volume 23.00 Å³/atom (diffraction)."], "notes_on_the_results": {"notes": ["The crystal lies 46 meV per atom above another structure of this formula, one from the Materials Project in space group Imma. That structure has a formation energy of −0.400 eV per atom and 22.2 Å³ per atom, and is listed with 6 atoms in its primitive cell. On its own mesh of k-points, that structure's gap is zero in r²SCAN. The Materials Project or the COD lists a sample in that space group.", "The relaxed crystal is itself among the listed phases, one built by analogy.", "No lower state came from starting with parallel or opposed spins."]}, "run_times": {"relaxation_and_ground_state": ["The learned potential PET-MAD, first guess at the structure, which DFT may not use (6 atoms): 21 s on 4 vCPUs (Intel Xeon).", "r²SCAN single point, 9 runs (6 atoms): from 5 s (7×7×7 k-mesh, light settings) to 12 s (7×7×7 k-mesh, spin-polarised, light settings) on 4 vCPUs (Intel Xeon), summing to 71 s.", "r²SCAN single point, 3 runs (12 atoms, spin-polarised, light settings): from 8 s (256 k-points) to 10 s (216 k-points) on 16 vCPUs (Intel Xeon), summing to 28 s.", "r²SCAN relaxation (6 atoms, 7×7×7 k-mesh, 5 steps): 14 s on 4 vCPUs (Intel Xeon).", "r²SCAN single point with band energies (6 atoms, 7×7×7 k-mesh, bands at 72 k-points): 7 s on 4 vCPUs (Intel Xeon).", "Together these used 15 vCPU-minutes."]}}